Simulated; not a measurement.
{"material": "amorphous Co₆₄Ta₂₀Hf₁₆", "nominal_atomic_percent": {"Co": 64.0, "Hf": 16.0, "Ta": 20.0}, "how_its_cells_were_made": "The learned potential PET-OMat-S 1.0 cooled 4 melts of about 100 atoms (starting temperature 2200 to 2500 K) at 18 to 19 K/ps, with its pressure corrected to DFT's, to 45% of their starting temperature, and then to 300 K in a few ps. VASP, in r²SCAN at one k-point, with collinear spin from a ferromagnetic start, then relaxed each glass's atoms and volume at 0 K. So fast a quench leaves more disorder than a real glass has, and the composition may really crystallise or unmix.", "cell": "Number 1 of 4. One cell's values scatter about the glass's.", "atoms_in_the_cell": {"Co": 64, "Hf": 16, "Ta": 20}, "structure": {"method": "A learned potential's quench, relaxed in r²SCAN by VASP.", "cubic_cell_side_angstrom": 11.104, "positions_angstrom": {"Co": [[8.68, 6.6, 1.74], [8.85, 8.43, 0.05], [8.36, 4.79, 4.13], [3.7, 5.21, 9.21], [2.28, 9.85, 4.82], [6.46, 9.2, 4.05], [9.84, 6.73, 9.91], [4.64, 2.17, 3.4], [4.33, 5.67, 5.08], [0.32, 8.6, 3.55], [5.93, 9.51, 10.04], [2.87, 0.5, 6.88], [8.41, 3.96, 6.47], [5.24, 1.61, 6.72], [2.62, 4.39, 0.36], [10.73, 4.24, 3.27], [9.05, 1.06, 8.9], [1.3, 5.95, 2.26], [5.08, 5.91, 11.08], [10.95, 5.61, 8.07], [1.91, 8.66, 10.67], [9.15, 2.64, 0.06], [8.33, 10.61, 4.51], [4.83, 7.01, 3.24], [8.74, 4.09, 1.98], [4.15, 9.16, 2.96], [4.7, 4.39, 7.04], [6.67, 5.65, 6.41], [0.81, 2.49, 0.03], [10.62, 10.09, 1.32], [8.21, 9.58, 8.95], [10.09, 2.0, 6.68], [0.32, 6.96, 5.91], [2.28, 0.89, 3.85], [6.62, 10.46, 6.14], [1.15, 3.13, 7.1], [2.68, 8.11, 6.76], [0.9, 7.76, 8.37], [4.52, 9.74, 7.37], [5.51, 0.87, 10.93], [7.16, 7.49, 9.75], [1.39, 3.84, 9.3], [4.07, 9.7, 0.52], [4.72, 8.37, 5.39], [0.96, 0.9, 1.89], [8.68, 0.6, 2.35], [9.4, 8.59, 5.22], [1.99, 9.82, 8.46], [1.68, 4.98, 4.55], [10.27, 2.24, 2.01], [9.71, 7.91, 7.68], [4.61, 6.82, 7.16], [5.95, 5.81, 8.8], [8.42, 5.72, 8.25], [6.61, 5.22, 2.04], [2.93, 2.13, 10.4], [1.61, 10.98, 10.91], [6.72, 1.11, 4.22], [0.83, 0.7, 5.98], [0.51, 2.42, 4.55], [8.97, 6.34, 6.07], [7.17, 2.35, 10.13], [7.7, 1.57, 6.51], [10.49, 0.78, 10.98]], "Hf": [[6.84, 2.51, 1.84], [7.12, 6.85, 4.16], [10.74, 4.75, 0.57], [8.99, 2.33, 4.33], [4.49, 11.08, 4.81], [6.34, 7.78, 1.15], [8.13, 10.95, 11.09], [7.68, 5.01, 10.78], [3.54, 1.15, 1.45], [4.23, 4.57, 2.62], [6.06, 10.68, 2.09], [0.72, 1.06, 8.64], [6.18, 3.57, 4.96], [3.21, 7.18, 1.21], [3.09, 2.94, 5.29], [6.98, 8.14, 7.21]], "Ta": [[3.98, 7.93, 9.33], [2.4, 7.33, 4.32], [2.28, 5.55, 7.06], [11.09, 7.71, 1.0], [10.2, 6.53, 3.66], [10.67, 4.48, 5.79], [6.54, 0.34, 8.49], [4.99, 3.46, 10.77], [10.77, 10.94, 3.95], [0.54, 9.36, 6.45], [9.76, 3.48, 8.77], [9.19, 10.68, 6.93], [1.56, 6.2, 10.03], [3.51, 2.7, 8.21], [10.63, 9.58, 9.63], [3.72, 11.04, 9.52], [8.77, 9.03, 2.59], [1.96, 9.77, 2.17], [6.73, 3.44, 8.13], [1.66, 3.28, 2.44]]}}, "density": {"method": "The volume that VASP's r²SCAN gave after the learned potential's quench.", "known_error": "Against 31 measured amorphous metals it was 3% high on average, and its root-mean-square error in a change was 9%.", "g_per_cm3": 12.4}}